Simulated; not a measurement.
{"formula": "FrLi2H3", "space_group": "Cmcm", "property": "refractive index and optical absorption", "method": {"name": "r²SCAN by independent particles, moved to HSE06's gap, without excitons, local fields, phonons or spin–orbit coupling", "program": "dft", "known_error": "In our tests on 54 crystals with direct gaps over 1.2 eV, it missed the refractive index measured below the gap by 3% on average, while Abbe numbers were about a quarter too high, and absorption near the edge was often only half the measured."}, "notes": ["Coordinates of k are in the reciprocal axes of the conventional cell.", "The remaining notes are on the crystal's structure and ground state.", "Nearly all the compounds of Fr from which the hull is built are copies of like elements' compounds, so a missing competing phase is likelier than usual.", "The gap in r²SCAN is typically 20 to 30% too narrow, by our tests."], "structure": {"cell": {"a": 8.444, "b": 10.829, "c": 4.995}, "sites": [["Fr", "4c", 0, 0.1811, 0.25], ["Li", "8e", 0.3474, 0, 0], ["H", "4c", 0, 0.5679, 0.25], ["H", "8g", 0.237, 0.9132, 0.25]], "relaxed_in": "r²SCAN", "starting_structure": "a guess, made by putting other elements into another crystal's structure, with its cell estimated from like compounds, by learned potentials and a fit to DFT's volumes"}, "values": {"refractive_index_at_long_wavelengths": 1.67, "electronic_permittivity": 2.8, "refractive_index_at_589_nm": 1.72, "refractive_index_at_589_nm_by_polarisation": {"along a": 1.72, "along b": 1.71, "along c": 1.71}, "birefringence_at_long_wavelengths": 0.012, "birefringence_at_589_nm": 0.011, "abbe_number": 21, "onset_of_direct_absorption_at_1_per_μm_eV": 4.29, "onset_above_band_gap_eV": 0.05, "onset_of_direct_absorption_at_10_per_μm_eV": 4.92, "direct_absorption_at_589_nm_per_μm": 0, "efficiency_of_an_ideal_solar_cell_0.5_μm_thick_by_direct_absorption_percent": 0.0}, "ground_state": {"method": "r²SCAN", "program": "dft", "energy_above_hull_meV_per_atom": 31, "magnetic_order": "none"}, "notes_on_the_results": {"notes": ["Every transition is moved up by 0.50 eV, which makes the least direct gap 4.27 eV, as in HSE06. The band gap in HSE06 is 4.25 eV, and without phonons nothing is absorbed between the two.", "The transition across r²SCAN's least direct gap, at a point near k = (0, 1, 0.49), is allowed: its Kane energy 2|p|²/m is 1.60 eV, as a mean over polarisations (0.00 along a, 0.75 along b and 4.1 along c). Several states lie at each end, and the Kane energy is summed over those at one end.", "Some polarisation reaches 1 per μm at 4.27 eV, and at 4.74 eV all of them do, a spread of 0.48 eV. By axis, it is first reached at 4.74 eV along a, 4.37 eV along b and 4.27 eV along c.", "Up to 11 eV, the mean ε₂, smoothed by 0.1 eV, has peaks of 3.3 at 5.7 eV and 3.4 at 7.1 eV.", "The onsets share the error of HSE06's gap. In our tests on crystals other than halides to which it gave 4 to 6 eV, HSE06 missed 14 measured band gaps by 0.4 eV on average, nearly always too narrow, and 28 edges of absorption by as much, either way."]}, "run_times": {"this_property": ["HSE06 single point with band energies (12 atoms, 36 k-points, bands at 8 k-points): 20 s on 16 vCPUs (Intel Xeon).", "r²SCAN single point with independent-particle optics, 2 runs (12 atoms, 80 k-points): 9 s (1 k-point for the optics, 25 empty bands) and 5.6 min (45 empty bands, k·p interpolation between the k-points) on 4 vCPUs (Intel Xeon).", "Together these used 28 vCPU-minutes."]}}